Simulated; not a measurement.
{"formula": "Zn2In2Bi", "space_group": "P4/mbm", "property": "Bader charges", "method": {"name": "r²SCAN, with Bader's analysis of the density", "program": "our DFT code", "known_error": "In our tests on over 100 crystals, our DFT code's and VASP's mean charges of an element differed by 0.01 e in the median, and by about 0.3 e at most, in perchlorates, where our DFT code's match a calculation with all the electrons."}, "notes": ["A Bader charge is not an oxidation state: in a salt it's usually smaller, and in an alloy it also counts how the atoms share the space.", "Our own script averages the atoms' charges, and gives any maximum of the density on a bond between two like atoms of a non-metal or metalloid to those atoms.", "Electrons between the atoms, as in an electride, count as an atom's unless the density has a maximum there.", "The values leave out spin–orbit coupling."], "structure": {"cell": {"a": 7.486, "c": 4.161}, "sites": [["Zn", "4g", 0.1186, 0.6186, 0], ["In", "4h", 0.3219, 0.8219, 0.5], ["Bi", "2a", 0, 0, 0]], "relaxed_in": "r²SCAN", "starting_structure": "a calculated one from the Alexandria database"}, "values": {"mean_charges_e": {"Zn": -0.09, "In": 0.2, "Bi": -0.23}, "mean_basin_volumes_Å3": {"Zn": 18.2, "In": 24.7, "Bi": 30.8}}, "ground_state": {"method": "r²SCAN", "program": "our DFT code", "energy_above_hull_meV_per_atom": 161, "magnetic_order": "none"}, "run_times": {"this_property": ["Our DFT code, r²SCAN single point with Bader charges (10 atoms, 384 k-points): 19 s on 4 vCPUs (AMD EPYC)."]}}